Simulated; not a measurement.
{"formula": "CeRh2As2", "space_group": "P4/nmm", "property": "optical response and colour of a metal", "method": {"name": "r²SCAN", "program": "dft", "known_error": "In our tests on 21 metals, its reflectance near 633 nm missed the measured one by 4 percentage points in the median, but by 19 to 28 in copper, TiN and AuAl₂, and in an earlier test by 38 in VN."}, "notes": ["The spectrum is that of independent particles, without local fields or spin–orbit coupling. The free electrons' damping isn't calculated, but taken as 0.1 eV. The transitions between bands are smeared by 0.1 eV, and their lifetimes, which would smooth peaks and dips, are left out.", "A reflectance is a flat surface's at normal incidence, and the colour is that of its mirror reflection in daylight. They and ε are means over polarisations. The film is free-standing and has that mean ε, and the sunlight is AM1.5G. The sphere is far smaller than the wavelength, and a value for a range is a mean over photon energy.", "These are the figures of the magnetic order that is given, and can change much with that order. The plasma energy and colour can be far off if the moments are false. Correlation, which makes the electrons of a narrow f band heavier, is left out, so the real plasma energies are probably lower. r²SCAN misplaces the f levels of Ce, so the transitions from or to them are unreliable.", "The lowest plasmon is taken as the first energy at which ε₁ rises through zero with an ε₂ under 2, or under 5 if that zero is sharp. The strongest peak of energy loss can lie far higher. Over 8 eV ε₁ often grazes zero, so the plasmon can be many eV wide, and another zero could have counted. Its energy hasn't been tested against measurement.", "The remaining notes are on the crystal's structure and ground state.", "r²SCAN leaves the 4f electron of trivalent Ce at the Fermi level, which can make an insulator a metal. A partly filled 4f shell has several states in r²SCAN, and a calculation can end in one that is up to 0.1 eV per atom above the lowest.", "r²SCAN can give a metal moments that are too large, or that the real one lacks, and can choose the wrong order."], "structure": {"origin_choice": 2, "cell": {"a": 4.324, "c": 9.763}, "sites": [["Ce", "2c", 0.25, 0.25, 0.2555], ["Rh", "2a", 0.75, 0.25, 0], ["Rh", "2c", 0.25, 0.25, 0.6166], ["As", "2b", 0.75, 0.25, 0.5], ["As", "2c", 0.25, 0.25, 0.8657]], "relaxed_in": "r²SCAN", "starting_structure": "a calculated one from the Materials Project"}, "values": {"unscreened_plasma_energy_of_free_electrons_eV": 2.97, "least_unscreened_plasma_energy_over_polarisations_eV": 2.31, "polarisation_of_plasmon_and_onset": "across c", "lowest_plasmon_eV": 17.37, "interband_onset_eV": null, "reflectance_percent": {"450 nm": 41, "550 nm": 46, "633 nm": 50, "650 nm": 52}, "permittivity_at_633_nm": {"ε1": -0.24, "ε2": 16}, "interband_ε2": {"0.5 eV": 62, "0.75 eV": 35, "1 eV": 31, "1.25 eV": 24, "1.5 eV": 23, "2 eV": 15, "3 eV": 13, "5 eV": 8.4}, "plasmonic_quality_−ε1/ε2_at_633_nm": 0.01, "colour_CIELAB": {"L*": 74, "a*": 2, "b*": 5, "C*": 6}, "sunlight_absorbed_by_an_opaque_piece_percent": 47, "daylight_through_a_10_nm_film_percent": 31, "width_of_hyperbolic_range_eV": 0.0, "absorption_of_a_small_sphere_in_water_um2_per_um3": {"400 to 700 nm": 16, "700 to 1350 nm": 5.9}, "mean_interband_ε2_from_800_to_2500_nm": 32}, "ground_state": {"method": "r²SCAN", "program": "dft", "energy_above_hull_meV_per_atom": 0, "magnetic_order": "ferrimagnetic"}, "notes_on_the_results": {"notes": ["The free electrons' plasma energy is 2.97 eV (3.2 across c and 2.3 along c). The plasmon is given for light polarised across c, where the crystal conducts best. That polarisation's ε₁ first rises through zero at 1.27 eV, but with an ε₂ of 23 that is too damped to count as a plasmon. The lowest zero that is sharp, or has little loss, is the plasmon at 17.37 eV.", "For light polarised across c, the ε₂ of the transitions between bands is already over 1 at 0.3 eV, the lowest energy that is looked at, so no onset is given. A clear window, in which it stays under 1 just above the plasmon, is looked for only where the plasmon lies under 5 eV.", "At 633 nm, by axis, ε is 0.70 + 15i across c and −2.1 + 18i along c. Depending on the polarisation, it reflects 49% across c and 54% along c, a contrast of 6 points by the unrounded values.", "The absorption of a small sphere of it in water has no strong, clear peak between 0.5 and 5 eV, but rises to 48 μm² per μm³ by 5 eV. The sphere's plasmon needs ε₁ near −3.5 and a small ε₂.", "From 1.63 eV to 2.10 eV, ε₁ is negative for one polarisation and positive for another, and that is the widest of several such stretches. But to count as hyperbolic it has to be larger in size than ε₂ in both, and no such range is 0.05 eV wide. Within that stretch it comes nearest at 2.02 eV, where ε is 1.4 + 15i across c and −1.5 + 16i along c."]}, "run_times": {"this_property": ["r²SCAN single point with independent-particle optics (10 atoms, 486 k-points, 98 empty bands, spin-polarised): 19 min on 16 vCPUs (AMD EPYC)."]}}